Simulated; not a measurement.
{"formula": "LaAgTa2O7", "space_group": "I-4m2", "property": "spin–orbit splittings at the band edges", "method": {"name": "r²SCAN with spin–orbit coupling", "program": "dft", "known_error": "In our tests on 11 semiconductors with no atom heavier than tellurium, r²SCAN's split-off energies were typically 5% under the measured ones (in Carrier and Wei, arXiv:cond-mat/0403409), while its gaps are usually too narrow, and its spin splittings have had only one test against measurement (Sakano et al., arXiv:1205.3005)."}, "notes": ["The bands, and so the gap, were made self-consistent with spin–orbit coupling, with no atom moved.", "Coordinates of k are in the reciprocal axes of the conventional cell.", "The remaining notes are on the crystal's structure and ground state.", "r²SCAN puts Cu's and Ag's filled d levels too high, so such a compound's gap is typically 0.8 to 1.5 eV too narrow, and can close.", "With spin–orbit coupling a gap in r²SCAN is usually too narrow, so it needn't be nearer the real one than the gap without."], "caution": "Some of these results are doubtful; see the notes after them.", "structure": {"cell": {"a": 3.886, "c": 21.496}, "sites": [["Ag", "2a", 0, 0, 0], ["La", "2c", 0, 0.5, 0.25], ["Ta", "4f", 0, 0.5, 0.6446], ["O", "2d", 0, 0.5, 0.75], ["O", "4e", 0, 0, 0.1637], ["O", "4e", 0, 0, 0.3352], ["O", "4f", 0, 0.5, 0.5613]], "relaxed_in": "r²SCAN", "starting_structure": "a calculated one from the Materials Project"}, "values": {"r²SCAN_gap_without_the_coupling_eV": 1.87, "r²SCAN_gap_with_the_coupling_eV": 1.68, "valence_top_at": "near k = (0.06, 0.06, 0)", "conduction_bottom_at": "zone-boundary point k = (0, 0, 1)", "valence_spin_splitting_meV": 50, "valence_spin_splitting_coefficient_α_eV_Å": 0.22, "conduction_spin_splitting_meV": 0, "conduction_spin_splitting_coefficient_α_eV_Å": "under 0.05"}, "ground_state": {"method": "r²SCAN", "program": "dft", "energy_above_hull_meV_per_atom": 57, "magnetic_order": "none"}, "notes_on_the_results": {"notes": ["r²SCAN's gap with the coupling, 1.68 eV, is well under HSE06's with spin–orbit coupling, 2.81, which can make the spin splittings many times too large.", "Without the coupling, the valence edge at Γ has three levels within 31 meV. With it, the second pair of levels there lies 188 meV lower than the first, and the third 280 meV lower. The closest fit to one threefold level has a split-off energy of 233 meV, with the reverse of the coupling's sign in p orbitals. That doesn't count as a value, since the fit misses one of the levels by 35 meV.", "Without the coupling, the conduction edge isn't a threefold level that lies clear of the other bands, so it gets no split-off energy.", "Spins at the valence edge: the band's two branches lie 50 meV apart. The edge lies 0.127 Å⁻¹ from Γ, where time reversal makes them meet, and 11 meV higher than the band there. Near Γ they part by 2αk, with a linear coefficient α of 0.22 eV Å across [0 0 1] and next to nothing along it. The spins turn the opposite way to k as k goes round the point, in Dresselhaus's pattern. Their component along any one axis makes up at most 50% of their squared length, with each direction of k weighted by its splitting squared. Rashba's pattern makes up 0% of the spins' squared length, with the same weights.", "Spins at the conduction edge: the band's two branches lie within 1 meV of each other. Near the zone-boundary point k = (0, 0, 1) they have no splitting that is linear in k, or one with a coefficient under 0.05 eV Å."]}, "run_times": {"this_property": ["r²SCAN+SOC single point with band energies (11 atoms, 72 k-points, with a search for the band edges over many further k-points): 23 s on 16 vCPUs (AMD EPYC)."]}}